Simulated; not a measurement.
{"film": "amorphous InGaZnO₄ (cooled at 270 K/ps)", "defect": "an oxygen vacancy", "method": "Plane-wave PAW DFT in VASP 6.6.1, with the potentials In_d, Ga_d_GW, Zn, O and H, at 450 eV, in a periodic amorphous cell of about 72 metal atoms, made self-consistent at the one k-point (¼, ¼, ¼). Each run begins with a rough one in PBEsol, which in a charged cell gives a BRMIX warning, as it starts from neutral atoms. Every run is a single point at a structure that r²SCAN relaxed in our DFT code, in a cell that a learned potential had quenched. A defect's structure is a minimum from a search about one site. It needn't be the lowest there, nor its charge the stable one. The cell has one defect for about 100 O, and a uniform background cancels any charge. Its O are matched to the perfect film's by the least movement, which also names any vacant site, and a distance from the defect is from the nearest of that site and its H. r²SCAN and LAK are meta-GGAs, and HSE06 is a screened hybrid. A shift is a core electron's binding energy, as XPS sees it, less its element's mean in the perfect cell. An initial-state shift has no hole, and is that of the depth of r²SCAN's 1s level, for the metals too. A shift with the hole comes from the cost in total energy of taking an electron from one atom's O 1s, In 3d, Ga 2p or Zn 2p shell and out of the cell, while the valence electrons relax, without spin, and the atoms and the other core electrons are held. That cost less the 1s level's depth is set against its mean over eight O, or two atoms of that metal, drawn at random from the perfect cell, and the difference is added to the initial-state shift. A defect's cell is aligned with the perfect one on the levels of the half of the atoms that lie furthest from the defect. The atoms described are any hydroxyl's O, the nearest metal to any H on metal and, where electrons are trapped, the nearby metal or pair of metals whose spheres gain most s electrons in r²SCAN. Beside an H, those must also match the metals that hold the electrons in our DFT code. If that leaves no O or no metal, the most changed one is added, which is that within 4 Å whose 1s level the defect moves most, up or down. In, Ga and Zn count as bonded to O within 2.65, 2.35 and 2.5 Å, and to H within 2.45, 2.2 and 2.25, and H to O within 1.3.", "film's_making": "The film is modelled by 8 cubic, periodic and stoichiometric cells of 168 atoms, with no surface and no hydrogen of their own. A learned potential cooled each from a melt, at 270 K/ps from 1,900 to 700 K, at no pressure. r²SCAN relaxed the cells to zero pressure, though a cube keeps a shear stress of about 1 GPa, and aged them: it put a vacancy (neutral, and +2) or a proton at each O, or a hydride beside each metal atom, relaxed, undid that and relaxed again, and kept any form that was over 0.04 eV lower with no O–O or metal–metal bond. A wider search can still find lower ones. A sputtered or ALD film isn't made so, and its structure may differ.", "known_errors": "An initial-state shift can have the wrong sign beside a defect: in our first 450 or so defects, r²SCAN's hole added 0.4 to 1.0 eV at a hydroxyl, and took 0.3 to 1.0 eV from a metal with trapped electrons, 0.2 ± 0.1 from a hydride's metal and 0.1 ± 0.2 from an O beside a vacancy. Beside a charged defect that was alone, with no free carriers, the shifts would be roughly 0.2 eV higher for each positive charge and lower for each negative one, which can be 100% of them, and that isn't added. The few drawn atoms leave the zero of the shifts with a hole unsure by about 0.04 eV, or 8% of a shift of 0.5 eV. In five defects' cells, a cutoff of 600 eV or four k-points moved r²SCAN's shifts by at most 0.01 eV, or 2% of their mean size. Between gases, such shifts were within about 5% of those of PySCF with all electrons, though each metal had only two or three gases. No larger cell was tried, and no second code has repeated a film.", "lab_check": "Against hydroxyls' measured O 1s shifts in eight crystalline hydroxides and oxyhydroxides, r²SCAN's were 14% (0.16 eV) off on average, mostly too small, which passes our bar of 25%. LAK's and HSE06's were 12% off. In amorphous InGaZnO₄, ZnGa₂O₄ and ZnAl₂O₄, seven separations of O 1s from a metal's line, less the same in that metal's own oxide, were 92% (0.23 eV) off in r²SCAN, which misses that bar, though the sources themselves scatter by 0.1 to 0.3 eV. The shifts of metal–metal bonds in GaSe and InSe had the right sign and were 33% too small, but are too few for a test. No shift at a vacancy or a hydride was checked.", "series": "XPS shifts: oxygen vacancies in amorphous InGaZnO₄ (cooled at 270 K/ps)", "cell": {"name": "cell 4, site 136", "atoms_with_no_defect": "In24 Ga24 Zn24 O96", "side_Å": 12.87, "film's_density_g/cm³": 5.75}, "charge": "0", "metals_about_the_vacant_site_in_the_perfect_film": "InZn2", "atoms_within_4_Å_of_the_defect_or_described_below,_by_their_numbers_in_this_cell,_xyz_in_Å": "the vacant site: 0.00 0.00 0.00; Zn 55: 0.17 0.40 1.33; In 18: -0.22 1.02 -1.40; Zn 63: -0.94 -1.47 -0.24; O 166: 0.28 -2.30 -1.51; O 147: 1.96 1.29 -1.63; O 146: 1.78 1.47 1.69; O 151: -0.49 -0.63 2.78; O 95: -2.39 0.75 -1.87; O 77: -2.84 -1.44 -0.05; O 127: 2.84 -1.48 -0.31; In 19: 3.16 0.75 0.06; O 159: 0.17 3.13 -1.35; Zn 53: 0.97 -1.26 -3.07; O 126: -0.15 0.26 -3.47; Ga 41: 1.60 -3.23 -0.55; O 96: -1.06 -3.37 0.94; O 130: -2.13 2.97 0.42; O 145: -0.48 2.07 3.05; Zn 66: -0.64 -2.55 2.66; O 91: 1.70 -3.13 1.27; Ga 28: -2.10 2.51 2.22", "about_this_form": ["This form is a minimum in r²SCAN, but not in HSE06. Relaxing it in HSE06 in our DFT code led to another structure, with a move of 0.6 Å. All values here, HSE06's included, are at r²SCAN's structure.", "The perfect film here is a lower form of the cell, to which the search for this defect led, though the drawn atoms are the first form's."], "atoms": [{"line": "O 1s of atom 145", "is": "the most changed O within 4 Å", "neighbours_(and_how_many_O_each_metal_has)": "Ga at 1.87 Å (4 O), Ga at 2.04 Å (5 O), Zn at 2.24 Å (5 O), In at 2.25 Å (6 O), Zn at 2.48 Å (3 O)", "from_the_defect_Å": 3.72, "in_the_perfect_film": "Ga at 1.87 Å (4 O), Ga at 2.09 Å (5 O), Zn at 2.15 Å (4 O), Zn at 2.29 Å (5 O), In at 2.32 Å (6 O)", "moved_from_there_Å": 0.05, "initial-state_shift_in_r²SCAN_eV": 0.41, "of_which_the_change_from_the_perfect_film_eV": -0.15, "shift_with_the_hole_eV": {"r²SCAN": 0.38, "LAK": 0.36, "HSE06": 0.41}}, {"line": "In 3d of atom 18", "is": "a metal with a share of the trapped electrons", "neighbours": "O at 2.15, 2.20, 2.20 and 2.24 Å; nearest metal Zn at 2.83 Å", "from_the_defect_Å": 1.75, "in_the_perfect_film": "O at 2.05, 2.11, 2.14, 2.16 and 2.18 Å; nearest metal Zn at 3.07 Å", "moved_from_there_Å": 0.31, "s_electrons_gained_in_r²SCAN": 0.08, "initial-state_shift_in_r²SCAN_eV": 0.58, "of_which_the_change_from_the_perfect_film_eV": 0.59, "shift_with_the_hole_eV": {"r²SCAN": 0.12, "LAK": 0.11, "HSE06": 0.1}}, {"line": "Zn 2p of atom 55", "is": "a metal with a share of the trapped electrons", "neighbours": "O at 1.90, 1.97 and 2.48 Å; nearest metal Zn at 2.68 Å", "from_the_defect_Å": 1.4, "in_the_perfect_film": "O at 1.86, 1.89, 1.95 and 2.15 Å; nearest metal Ga at 2.94 Å", "moved_from_there_Å": 0.47, "s_electrons_gained_in_r²SCAN": 0.06, "initial-state_shift_in_r²SCAN_eV": 1.26, "of_which_the_change_from_the_perfect_film_eV": 1.29, "shift_with_the_hole_eV": {"r²SCAN": 0.46, "LAK": 0.45, "HSE06": 0.46}}], "other_atoms_within_4_Å": {"columns": "the atom (and its neighbours), its distance from the defect in Å, its initial-state shift in r²SCAN, and the change in that from the perfect film, in eV", "rows": ["Zn 63 (3 O, was 4 O) 1.77 1.11 1.03", "O 166 (InGaZn2) 2.77 0.46 0.11", "O 147 (In3Ga) 2.86 -0.23 -0.06", "O 146 (InGaZn, was InGaZn2) 2.86 0.10 -0.13", "O 151 (InZn3) 2.89 -0.14 0.12", "O 95 (In2Zn2) 3.12 -0.19 0.04", "O 77 (In2Zn) 3.18 -0.07 0.07", "O 127 (InGa2Zn) 3.21 -0.04 -0.06", "In 19 (6 O) 3.25 0.34 -0.20", "O 159 (InGa2) 3.42 0.21 -0.06", "Zn 53 (4 O) 3.46 -0.10 -0.01", "O 126 (InZn3) 3.48 0.09 -0.13", "Ga 41 (5 O) 3.64 0.06 0.06", "O 96 (InGaZn2) 3.66 0.12 -0.08", "O 130 (Ga2Zn) 3.68 0.38 -0.04", "Zn 66 (4 O) 3.74 -0.18 -0.03", "O 91 (InGa2) 3.78 -0.14 0.02", "Ga 28 (4 O) 3.96 0.20 -0.03"]}, "initial-state_shifts_in_r²SCAN_of_the_cell's_95_O": {"mean_change_from_the_perfect_film_of_the_13_within_4_Å_eV": -0.03, "greatest_eV": {"here": 0.77, "at_the_same_sites_in_the_perfect_film": 0.83}, "number_over_+0.8_eV": {"here": 0, "at_the_same_sites_in_the_perfect_film": 1}}, "mean_seconds_for_one_hole_on_16_vCPUs,_with_the_last_two_starting_from_r²SCAN's_orbitals": {"the start in PBEsol": 243, "r²SCAN": 382, "LAK": 462, "HSE06": 2310}, "run_times": ["r²SCAN ground state, with core levels and field gradients, in VASP, 2 runs (167 to 168 atoms): 554 to 1,202 s each on 16 vCPUs (AMD EPYC).", "single points with a core hole in r²SCAN, then LAK, then HSE06, in VASP, 3 runs (167 atoms): 2,668 to 3,832 s each on 16 vCPUs (AMD EPYC, Intel Xeon).", "LAK ground state, with core levels and field gradients, in VASP (167 atoms): 1,071 s on 16 vCPUs (AMD EPYC).", "HSE06 ground state, with core levels and field gradients, in VASP (167 atoms): 3,494 s on 16 vCPUs (Intel Xeon)."]}